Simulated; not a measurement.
{"formula": "Cs2(SeH)I", "space_group": "P2_1/m", "property": "orbital make-up of the electronic states", "method": {"name": "r²SCAN+rVV10, with Löwdin's projections of the states", "program": "our DFT code", "known_error": "In our tests on 61 crystals, our DFT code and VASP agreed within 0.05 eV on a centre and 1 point on a share nine times in ten, but another choice of orbitals often changes a share by 10 to 60% of itself, and typically moves a centre by 0.1 eV, or by 0.3 for an early metal's d and 0.7 for a metal's p."}, "notes": ["Our DFT code projects the states on free atoms' orbitals, made orthogonal by Löwdin's method, and our own script averages over energy, so counts and shares are approximate.", "A shell's centre is the mean energy of the middle 80% of its filled states, over all its element's atoms, and its marks are the means around their 10% and 90% points. Its count includes its share of the bonds, so a formally empty shell has one too.", "Energies are from the valence-band top, and states are counted down to −12 eV, or −17 for Cs 5p, Se 4p and I 5p. A shell may have gaps between its marks, so its centre is a mean and needn't be a level. Weight in a distant band can pull a mark far out, and the centre too.", "The shares of the highest filled and the lowest empty state are means over any states that are degenerate with them. Those within 0.3 eV can differ, since a flatter band nearby can outweigh that state.", "The empty d shell of Cs isn't projected on, so the other atoms' shares take in part of that weight.", "These states are calculated without spin–orbit coupling, which would split Cs 5p, I 5p and Se 4p.", "The remaining notes are on the crystal's structure and ground state.", "The gap in r²SCAN+rVV10 is typically 20 to 30% too narrow, by our tests."], "caution": "Some of these results are doubtful; see the notes after them.", "values": {"filled_shells": {"Cs 5p": {"electrons_per_atom": 6.0, "centre_eV": -7.89, "lower_mark_eV": -8.2, "upper_mark_eV": -7.6}, "H 1s": {"electrons_per_atom": 1.0, "centre_eV": -6.57, "lower_mark_eV": -12.0, "upper_mark_eV": -3.9}, "Se 4p": {"electrons_per_atom": 4.9, "centre_eV": -0.98, "lower_mark_eV": null, "upper_mark_eV": -0.1}, "I 5p": {"electrons_per_atom": 5.7, "centre_eV": -1.41, "lower_mark_eV": -1.9, "upper_mark_eV": -1.0}}, "shares_within_0.3_eV_of_the_valence_band_top_percent": {"Se 4p": 92, "I 5p": 5, "the rest": 4}, "shares_within_0.3_eV_of_the_conduction_band_bottom_percent": {"H 1s": 20, "Se 4p": 17, "the rest": 62}, "shares_of_the_highest_filled_state_percent": {"Se 4p": 95, "I 5p": 2, "the rest": 3}, "shares_of_the_lowest_empty_state_percent": {"H 1s": 19, "Se 4p": 17, "the rest": 63}}, "structure": {"cell": {"a": 7.754, "b": 6.461, "c": 8.466, "beta": 123.15}, "sites": [["Cs", "2e", 0.2484, 0.25, 0.3609], ["Cs", "2e", 0.2505, 0.25, 0.8847], ["H", "2e", 0.7455, 0.25, 0.7125], ["Se", "2e", 0.7406, 0.25, 0.8843], ["I", "2e", 0.7594, 0.25, 0.3762]], "relaxed_in": "r²SCAN+rVV10", "starting_structure": "a calculated one from the Alexandria database"}, "ground_state": {"method": "r²SCAN+rVV10", "program": "our DFT code", "energy_above_hull_meV_per_atom": 10, "magnetic_order": "none"}, "notes_on_the_results": {"notes": ["Part of Se 4p lies far down, among the s bands, which pull its lower mark down to −4.0 eV, so that isn't given as a value.", "The highest energy at which Cs 5p holds most of the states is −7.49 eV, and the next band begins 3.20 eV above that.", "The rest of the states lies in shells that aren't named, such as most elements' outer s, or in no orbital, as between the atoms. At the conduction-band bottom it is so large that the named shells are a poor description. Most metals' empty p shells aren't projected on, so their neighbours' counts and shares take in part of that weight.", "The remaining notes are on the crystal's structure and ground state.", "The crystal's relaxation moved far from the starting structure."]}, "run_times": {"this_property": ["Our DFT code, r²SCAN+rVV10 single point with density of states (10 atoms, 4×4×4 k-mesh, 576-point k-mesh for the density of states): 40 s on 16 vCPUs (Intel Xeon)."]}}